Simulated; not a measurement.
{"formula": "CuAl", "space_group": "C2/m", "property": "surface energy and work function", "of": {"face": "(5 1 -1)", "termination": "CuAl2, with Cu3Al at 0.20 Å beneath it as cut"}, "method": {"name": "r²SCAN on a slab", "program": "dft", "known_error": "In our r²SCAN tests, work functions were 0.2 eV too low on average and up to 0.7 (37 faces of 16 crystals), and five elements' mean surface energies within 21% of measurement; compounds' are untested."}, "notes": ["The surface stress is rough: in our test on one face of a metal, it went from 0.8 to 1.9 N/m with the mesh and the thickness.", "The slab is bare and stoichiometric. A learned potential (PET-OMat) chose its cut and starting positions, from which r²SCAN relaxed it. A reconstruction may have been missed, and no other thickness was tried."], "structure": {"cell": {"a": 11.996, "b": 4.06, "c": 6.862, "beta": 124.99}, "sites": [["Cu", "2a", 0, 0, 0], ["Cu", "4i", 0.1085, 0, 0.4454], ["Cu", "4i", 0.2578, 0, 0.2753], ["Al", "2d", 0, 0.5, 0.5], ["Al", "4i", 0.1557, 0, 0.8499], ["Al", "4i", 0.3771, 0, 0.7584]], "relaxed_in": "r²SCAN", "starting_structure": "a measured one from the Crystallography Open Database", "slab": {"atoms": 60, "thickness_A": 12.1, "surface_cell": {"a": 7.97, "b": 8.54, "gamma": 91.0}}}, "values": {"surface_energy_J_per_m2": 1.44, "work_function_eV": 4.67, "tensile_surface_stress_averaged_over_directions_N_per_m": 2.2, "outer_atoms_move_out_from_slab_middle_A": {"Al": -0.03, "Cu": -0.1}}, "ground_state": {"method": "r²SCAN", "program": "dft", "energy_above_hull_meV_per_atom": 0, "magnetic_order": "none"}, "notes_on_the_results": {"notes": ["The cut breaks 26.4 Cu–Al (2.38 to 2.66 Å), 11.8 Al–Al (2.85 to 3.06 Å) and 8.8 Cu–Cu (2.54 to 2.64 Å) bonds per nm², for the two new faces together."]}, "run_times": {"this_property": ["The learned potential PET-OMat, first guess at the structure, which DFT may not use (10 atoms): 9 s on 4 vCPUs (Intel Xeon).", "The learned potential PET-OMat, screening and relaxations of candidate slabs, 3 runs (at most 112 atoms): from 36 s (1 face) to 3.2 min (16 faces) on 16 vCPUs, summing to 4.5 min.", "r²SCAN relaxation in a fixed cell, 3 runs (60 atoms, cell with vacuum, 4 steps): from 5.8 min (24 k-points) to 11 min (25 k-points) on 16 vCPUs (AMD EPYC), summing to 23 min.", "r²SCAN single point, 6 runs: from 53 s (10 atoms, 1,617 k-points) to 7.9 min (60 atoms, 49 k-points, cell with vacuum) on 16 vCPUs, summing to 17 min.", "Together these used 12 vCPU-hours.", "These runs were for 3 cuts of its faces together."]}}